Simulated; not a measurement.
{"formula": "RbAuUSe3", "space_group": "Cmcm", "property": "a calculation that gave no result", "of": {"calculation": "harmonic phonons", "settings": {"functional": "r2SCAN", "listed": true}}, "method": {"name": "harmonic phonons, for the crystal as relaxed in r²SCAN+rVV10", "program": "dft"}, "notes": ["The remaining notes are on the crystal's structure and ground state.", "A partly filled 5f shell has several states in r²SCAN, and a calculation can end in one that is up to 0.1 eV per atom above the lowest, with another gap and another ranking of the magnetic orders.", "The ground state's moments on uranium are the spins alone, without the orbital moments that spin–orbit coupling brings. The real moments on uranium, and their order, may be quite different, or they may vanish.", "r²SCAN puts the filled 5f levels of uranium too high and the empty ones too low, so the real gap may be much wider than r²SCAN's.", "The ground state leaves out spin–orbit coupling, which may narrow its gap.", "r²SCAN+rVV10 can choose the wrong magnetic order, or give one to a crystal that really has none."], "caution": "The crystal's structure or ground state is in some doubt; see the notes after the results.", "structure": {"cell": {"a": 4.171, "b": 15.013, "c": 10.738}, "sites": [["Rb", "4c", 0, 0.2517, 0.25], ["Au", "4c", 0, 0.5442, 0.25], ["U", "4a", 0, 0, 0], ["Se", "4c", 0, 0.9336, 0.25], ["Se", "8f", 0, 0.3707, 0.5438]], "relaxed_in": "r²SCAN+rVV10", "starting_structure": "a calculated one from the Materials Project"}, "ground_state": {"method": "r²SCAN+rVV10", "program": "dft", "energy_above_hull_meV_per_atom": 0, "magnetic_order": "ferromagnetic", "kind_of_order_is_decided_in_this_method": false}, "notes_on_the_results": {"notes": ["It was stopped before it finished.", "The remaining notes are on the crystal's structure and ground state.", "The magnetic order is undecided, since the lowest states are too close to rank with confidence.", "The magnetic order is in doubt, since the runs that ranked the orders may have filled the orbitals differently."]}, "run_times": {"this_calculation": ["r²SCAN+rVV10 single point (12 atoms, 192 k-points, spin-polarised): 13 min on 16 vCPUs (AMD EPYC).", "r²SCAN+rVV10 single point, 16 runs (spin-polarised): from 16 min (12 atoms, 192 k-points) to 67 min (24 atoms, 96 k-points) on 32 vCPUs, summing to 6.2 h.", "r²SCAN+rVV10 single point, with its SCF unconverged, 60 runs (24 atoms, 96 k-points, spin-polarised): 28 min to 1.7 h each on 16 vCPUs (AMD EPYC), summing to 58 h.", "PBEsol+U single point, 6 runs (12 atoms, spin-polarised): from 15 s (20 k-points, light settings) to 2.8 min (160 k-points) on 4 vCPUs (AMD EPYC), summing to 8.4 min.", "PBEsol+U search for the lowest filling of the orbitals, 2 runs (12 atoms, 10 k-points, spin-polarised, light settings): 28 s to 2.5 min each on 4 vCPUs (AMD EPYC).", "PBEsol+U relaxation, 2 runs (12 atoms, spin-polarised): 60 s (81 k-points, 3 steps) and 2.2 min (48 k-points, 7 steps) on 16 vCPUs (AMD EPYC).", "PBEsol+U single point with band energies (12 atoms, 120 k-points, bands at 100 k-points, spin-polarised): 39 s on 16 vCPUs (AMD EPYC).", "PBEsol+U single point with band energies, 2 runs (12 atoms, 120 k-points, spin-polarised): 85 s (bands at 15 k-points) and 88 s (bands at 10 k-points) on 4 vCPUs (AMD EPYC).", "Together these used 1124 vCPU-hours."]}}